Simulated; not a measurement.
{"formula": "Pb2WF8", "space_group": "P-1", "property": "orbital make-up of the electronic states", "method": {"name": "r²SCAN+U+rVV10 (U = 3 eV on W), with Löwdin's projections of the states", "program": "our DFT code", "known_error": "In our tests on eleven compounds of Cr to Ni, VASP's U, which acts on other orbitals than our DFT code's, gave the d states 1 to 9 points more of the valence edge, in one made the lowest empty state another band's, and moved the d states' centre up by up to 0.4 eV and the anion's p down by up to 0.6 in the five where those were compared, while another choice of orbitals often changes a share by 10 to 60% of itself."}, "notes": ["Our DFT code projects the states on free atoms' orbitals, made orthogonal by Löwdin's method, and our own script averages over energy, so counts and shares are approximate.", "A shell's centre is the mean energy of the middle 80% of its filled states, over all its element's atoms, and its marks are the means around their 10% and 90% points. Its count includes its share of the bonds, so a formally empty shell has one too.", "What a shell has below the lowest energy that is counted, as in the 2s bands of N, O and F, is left out, so its count can be short.", "Energies are from the valence-band top, and states are counted down to −12 eV, or −17 for Pb 6s. A shell may have gaps between its marks, so its centre is a mean and needn't be a level. Weight in a distant band can pull a mark far out, and the centre too.", "The U lowers the filled states of the shell that it acts on and raises the empty ones, so these figures depend on its size.", "The shares of the highest filled and the lowest empty state are means over any states that are degenerate with them. Those within 0.3 eV can differ, since a flatter band nearby can outweigh that state.", "The rest of the states lies in shells that aren't named, such as most elements' outer s, or in no orbital, as between the atoms. Most metals' empty p shells aren't projected on, so their neighbours' counts and shares take in part of that weight.", "These states are calculated without spin–orbit coupling, which would split Pb 6p and W 5d.", "The remaining notes are on the crystal's structure and ground state.", "The magnetic orders were compared without spin–orbit coupling, which is strong on W, and can change which is lowest.", "r²SCAN+U+rVV10 can choose the wrong magnetic order, or give one to a crystal that really has none."], "caution": "The crystal's structure or ground state is in some doubt; see the notes after the results.", "structure": {"cell": {"a": 4.674, "b": 5.149, "c": 7.247, "alpha": 108.79, "beta": 105.21, "gamma": 94.09}, "sites": [["Pb", "2i", 0.3244, 0.3305, 0.6507], ["W", "1a", 0, 0, 0], ["F", "2i", 0.2327, -0.0011, 0.2801], ["F", "2i", 0.2589, 0.8063, 0.852], ["F", "2i", 0.2411, 0.5991, 0.4498], ["F", "2i", 0.2288, 0.3562, 0.0358]], "relaxed_in": "r²SCAN+U+rVV10 (U = 3 eV on W)", "starting_structure": "a calculated one from the Alexandria database"}, "values": {"filled_shells": {"Pb 6s": {"electrons_per_atom": 1.9, "centre_eV": -5.93, "lower_mark_eV": -8.4, "upper_mark_eV": -2.2}, "Pb 6p": {"electrons_per_atom": 0.7, "centre_eV": -4.9, "lower_mark_eV": -6.7, "upper_mark_eV": -2.4}, "W 5d": {"electrons_per_atom": 3.3, "centre_eV": -3.85, "lower_mark_eV": -7.0, "upper_mark_eV": 0.0}, "F 2p": {"electrons_per_atom": 5.6, "centre_eV": -4.7, "lower_mark_eV": -6.7, "upper_mark_eV": -3.2}}, "shares_within_0.3_eV_of_the_valence_band_top_percent": {"W 5d": 63, "F 2p": 33, "Pb 6p": 1, "the rest": 2}, "shares_within_0.3_eV_of_the_conduction_band_bottom_percent": {"W 5d": 77, "F 2p": 18, "Pb 6p": 3, "the rest": 2}, "shares_of_the_highest_filled_state_percent": {"W 5d": 62, "F 2p": 34, "Pb 6p": 1, "Pb 6s": 1, "the rest": 2}, "shares_of_the_lowest_empty_state_percent": {"W 5d": 77, "F 2p": 17, "Pb 6p": 4, "the rest": 3}}, "ground_state": {"method": "r²SCAN+U+rVV10", "program": "our DFT code", "energy_above_hull_meV_per_atom": 0, "magnetic_order": "antiferromagnetic", "kind_of_order_is_decided_in_this_method": false}, "notes_on_the_results": {"notes": ["The remaining notes are on the crystal's structure and ground state.", "The crystal's relaxation moved far from the starting structure.", "The magnetic order is undecided, since the lowest states are too close to rank with confidence.", "The gap depends on the order: in r²SCAN+U+rVV10 and on the same k-points, another state, with a net moment of 2.0 μB per formula unit, has a gap that is 0.18 eV narrower.", "The electrons with a U may settle in several states, and this is the lowest that a search found in this cell.", "The gap in r²SCAN+U+rVV10 may be too narrow, but a U on Mo or W can also open a gap in a crystal that is really a metal."]}, "run_times": {"this_property": ["Our DFT code, r²SCAN+U+rVV10 single point with density of states (22 atoms, 4×4×4 k-mesh, 9×9×9 k-mesh for the density of states, spin-polarised): 2.5 min on 16 vCPUs (Intel Xeon)."]}}